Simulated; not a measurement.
{"formula": "Sc3FeRu2", "space_group": "P4/mmm", "property": "relaxed structure and formation energy", "method": {"name": "r²SCAN", "program": "dft", "known_error": "On magnetic metals in our tests, it missed measured formation enthalpies by 0.08 eV per atom and volumes by 2% on average. Its competing phases and elements may have used any of our builds. Put on one zero, their energies agreed within 0.13 meV per atom in nine of ten, but about one magnetic run in fifty ended in another state."}, "notes": ["A learned potential took the relaxation's first steps, and DFT finished it. No distortion of lower symmetry was looked for, except any that an order of spins or orbitals brings, so the crystal may be unstable against one.", "The hull is built from a list of measured and predicted phases of these elements, in the same method. Most of those were relaxed by a learned potential and then loosely by DFT, which in a few left the potential's cell as it was.", "In our tests the cohesive energies of 22 transition metals missed by 0.4 eV per atom on average, and a compound carries its elements' errors in proportion.", "The states at the Fermi level are averaged over about 0.1 eV.", "A label such as Sc1 counts that element's sites, in the structure's order.", "The formation energy is relative to hcp Sc (ferromagnetic in r²SCAN, unlike the real metal; the moments lower that metal by about 40 meV per Sc atom), ferromagnetic bcc Fe and hcp Ru.", "Our list of phases has no other structure of this formula, so none was compared.", "r²SCAN puts the magnetic metals Cr, Fe and Co too low in energy beside many of their compounds, so one that has been made can seem unstable, most of all where that element is among its competing phases. In our tests, the formation energies of CoSb, Co₂P, Zr₂Co, HfCo₂, FeGe, FeSi and Cr₃Si lay about 0.1 to 0.2 eV per atom above measured ones, but those of Pt's alloys with Cr or Fe (CrPt₃, FePt, FePt₃ and Fe₃Pt) lay about as far below.", "r²SCAN can give a metal moments that are too large, or that the real one lacks, and can choose the wrong order."], "values": {"formation_energy_eV_per_atom": -0.38, "energy_above_hull_meV_per_atom": 90, "cohesive_energy_eV_per_atom": 5.27, "band_gap_eV": 0.0, "states_at_fermi_level_per_eV_per_atom": 0.6, "unenhanced_sommerfeld_coefficient_mJ_per_K2_per_mol_of_atoms": 1.42, "density_g_per_cm3": 6.54, "volume_Å3_per_atom": 16.63, "magnetic_order": "antiferromagnetic", "kind_of_order_is_decided_in_this_method": true, "net_moment_μB_per_formula_unit": 0.0, "dimensions_of_bonding": 3, "is_polar": false, "nearest_neighbours_Å": {"Sc–Ru": 2.72, "Sc–Fe": 2.8}, "neighbours": {"Sc1": "8 Ru at 2.84 Å and 6 Sc (2 at 3.07 and 4 at 3.28 Å)", "Sc2": "4 Ru at 2.72 Å, 4 Fe at 2.80 Å and 6 Sc (1 at 3.07, 1 at 3.16 and 4 at 3.28 Å)", "Fe": "8 Sc at 2.80 Å, 2 Ru at 3.01 Å and 4 Fe at 3.28 Å", "Ru": "8 Sc (4 at 2.72 and 4 at 2.84 Å), 1 Fe at 3.01 Å and 5 Ru (4 at 3.28 and 1 at 3.29 Å)"}, "lowest_mixture_of_other_formulas": [{"formula": "Sc3Ru2", "space_group": "I4/mmm", "share_of_atoms": 0.833, "formation_energy_eV_per_atom": -0.564, "structure_is_by_analogy": true}, {"formula": "Fe", "share_of_atoms": 0.167}], "energy_above_that_mixture_meV_per_atom": 90}, "structure": {"cell": {"a": 3.276, "c": 9.3}, "sites": [["Sc", "1a", 0, 0, 0], ["Sc", "2g", 0, 0, 0.33], ["Fe", "1d", 0.5, 0.5, 0.5], ["Ru", "2h", 0.5, 0.5, 0.1768]], "relaxed_in": "r²SCAN", "before_relaxation": {"source": "a calculated one from the Alexandria database", "space_group": "P4/mmm", "cell": {"a": 3.238, "c": 9.5}, "sites": [["Sc", "1a", 0, 0, 0], ["Sc", "2g", 0, 0, 0.3299], ["Fe", "1d", 0.5, 0.5, 0.5], ["Ru", "2h", 0.5, 0.5, 0.1723]]}}, "run_times": {"relaxation_and_ground_state": ["The learned potential PET-OMat, first guess at the structure, which DFT may not use (6 atoms): 7 s on 4 vCPUs (AMD EPYC).", "r²SCAN single point, 10 runs: from 11 s (6 atoms, 432 k-points, light settings) to 56 s (12 atoms, 288 k-points, spin-polarised, light settings) on 4 vCPUs (Intel Xeon), summing to 3.9 min.", "r²SCAN single point, 4 runs (spin-polarised): from 6 s (12 atoms, 216 k-points, light settings) to 48 s (24 atoms, 108 k-points, light settings) on 16 vCPUs, summing to 79 s.", "r²SCAN relaxation, 4 runs (spin-polarised): from 15 s (6 atoms, 384 k-points, 7 steps) to 33 s (12 atoms, 484 k-points, 4 steps) on 16 vCPUs (Intel Xeon), summing to 83 s.", "r²SCAN single point with band energies (12 atoms, 484 k-points, bands at 126 k-points, spin-polarised): 42 s on 16 vCPUs (Intel Xeon).", "Together these used 70 vCPU-minutes."]}}